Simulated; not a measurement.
{"formula": "Ni12ZnB5", "space_group": "Immm", "property": "Bader charges", "method": {"name": "r²SCAN, with Bader's analysis of the density", "program": "our DFT code", "known_error": "In our tests on over 100 crystals, our DFT code's and VASP's mean charges of an element differed by 0.01 e in the median, and by about 0.3 e at most, in perchlorates, where our DFT code's match a calculation with all the electrons."}, "notes": ["Sites are numbered by element in the order of the structure's list, and are given only where an element's atoms differ by 0.05 e or more.", "A Bader charge is not an oxidation state: in a salt it's usually smaller, and in an alloy it also counts how the atoms share the space.", "Our own script averages the atoms' charges, and gives any maximum of the density on a bond between two like atoms of a non-metal or metalloid to those atoms.", "Electrons between the atoms, as in an electride, count as an atom's unless the density has a maximum there."], "values": {"mean_charges_e": {"Ni": 0.06, "Zn": 0.19, "B": -0.18}, "charges_of_unlike_sites_e": {"Ni1": 0.01, "Ni2": 0.04, "Ni3": 0.13, "B1": -0.1, "B2": -0.16, "B3": -0.23}, "mean_basin_volumes_Å3": {"Ni": 10.0, "Zn": 10.3, "B": 6.8}}, "structure": {"cell": {"a": 6.624, "b": 6.651, "c": 7.456}, "sites": [["Ni", "8l", 0, 0.1873, 0.2748], ["Ni", "8m", 0.3109, 0, 0.1776], ["Ni", "8n", 0.2168, 0.3174, 0], ["Zn", "2a", 0, 0, 0], ["B", "2c", 0.5, 0.5, 0], ["B", "4h", 0, 0.3501, 0.5], ["B", "4j", 0.5, 0, 0.3808]], "relaxed_in": "r²SCAN", "starting_structure": "a calculated one from the Alexandria database"}, "ground_state": {"method": "r²SCAN", "program": "our DFT code", "energy_above_hull_meV_per_atom": 41, "magnetic_order": "none"}, "run_times": {"this_property": ["Our DFT code, r²SCAN single point with Bader charges (18 atoms, 576 k-points): 31 s on 16 vCPUs (AMD EPYC)."]}}